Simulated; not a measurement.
{"series": "Crystals of Al and Ni", "what_changes": "the composition, and with it the structure", "about": "These values are gathered from the members' own records, and the series may have further members that aren't given here. A pair of members is compared in the methods that have both. The methods disagree on it if two put it in opposite orders, each by more than any stated margin, and it's otherwise too close to tell if one is within that margin. Signs are counted likewise. A percentage is null where the mean size is within the margin. Agreement between methods doesn't show that they're right.", "quantities": [{"quantity": "the static energy of formation from the elements, in eV an atom", "methods_and_checks": ["Plane-wave PAW DFT, with no Hubbard U or spin–orbit coupling. rev-vdW-DF2 made the structures, and the other functionals are single points on those. Each energy had a search for lower electronic states, and is extrapolated to no smearing. optB88-vdW is close kin to rev-vdW-DF2, so their agreement shows little, and RPBE has no dispersion, which leaves layered and molecular crystals strained or unbound. Against 26 measured enthalpies of formation of silicides and aluminides, the mean absolute error was 0.032 eV an atom (5.9% of the mean size) in rev-vdW-DF2, 0.046 (8.6%) in r²SCAN+rVV10, 0.049 (9.1%) in optB88-vdW and 0.026 (4.8%) in RPBE. In rev-vdW-DF2, 226 differences between them of over 0.1 eV an atom (0.29 on average) were 15% off, and 100% had the right sign. So rev-vdW-DF2 met our pass mark (0.07 eV an atom and 15%, with differences under 50% off and 85% right in sign). Other solids weren't checked."], "members": [{"member": "NiAl3 in Pnma (62)", "rev-vdW-DF2": -0.418, "r²SCAN+rVV10": -0.406, "optB88-vdW": -0.432, "RPBE": -0.397}, {"member": "Ni2Al3 in P-3m1 (164)", "rev-vdW-DF2": -0.626, "r²SCAN+rVV10": -0.629, "optB88-vdW": -0.647, "RPBE": -0.597}, {"member": "Ni3Al4 in Ia-3d (230)", "rev-vdW-DF2": -0.635, "r²SCAN+rVV10": -0.644, "optB88-vdW": -0.647, "RPBE": -0.609}, {"member": "NiAl in Pm-3m (221)", "rev-vdW-DF2": -0.659, "r²SCAN+rVV10": -0.668, "optB88-vdW": -0.657, "RPBE": -0.636}, {"member": "Ni5Al3 in Cmmm (65)", "rev-vdW-DF2": -0.57, "r²SCAN+rVV10": -0.551, "optB88-vdW": -0.572, "RPBE": -0.545}, {"member": "Ni3Al in Pm-3m (221)", "rev-vdW-DF2": -0.437, "r²SCAN+rVV10": -0.419, "optB88-vdW": -0.438, "RPBE": -0.418}], "agreement": {"margin": 0.01, "all methods": {"on_each_member's_sign": {"agree": 6, "disagree": 0}, "on_each_pair's_order": {"agree": 11, "disagree": 0, "too_close_to_tell": 4}}, "r²SCAN+rVV10 against rev-vdW-DF2": {"on_each_member's_sign": {"agree": 6, "disagree": 0}, "on_each_pair's_order": {"agree": 14, "disagree": 0, "too_close_to_tell": 1}, "mean_difference": 0.00467, "mean_absolute_difference_as_percent_of_the_mean_size": 2.1, "mean_absolute_difference_in_changes_between_members_as_percent_of_their_mean_size": 12.7}, "optB88-vdW against rev-vdW-DF2": {"on_each_member's_sign": {"agree": 6, "disagree": 0}, "on_each_pair's_order": {"agree": 11, "disagree": 0, "too_close_to_tell": 4}, "mean_difference": -0.008, "mean_absolute_difference_as_percent_of_the_mean_size": 1.6, "mean_absolute_difference_in_changes_between_members_as_percent_of_their_mean_size": 8.8}, "RPBE against rev-vdW-DF2": {"on_each_member's_sign": {"agree": 6, "disagree": 0}, "on_each_pair's_order": {"agree": 14, "disagree": 0, "too_close_to_tell": 1}, "mean_difference": 0.0238, "mean_absolute_difference_as_percent_of_the_mean_size": 4.3, "mean_absolute_difference_in_changes_between_members_as_percent_of_their_mean_size": 3.6}}}]}